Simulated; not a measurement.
{"formula": "SrYPd4In2", "space_group": "P-6m2", "property": "surface energy and work function", "of": {"face": "(1 0 -1 1)", "terminations": ["Sr, with Pd at 0.50 Å beneath it as cut", "In, with Y at 0.36 Å beneath it as cut"]}, "method": {"name": "r²SCAN on a slab", "program": "dft", "known_error": "In our r²SCAN tests, work functions were 0.2 eV too low on average and up to 0.7 (37 faces of 16 crystals), and five elements' mean surface energies within 21% of measurement; compounds' are untested."}, "notes": ["The surface stress is rough: in our test on one face of a metal, it went from 0.8 to 1.9 N/m with the mesh and the thickness.", "The slab's two sides differ, so its energy and stress are their means, and any pair of numbers is in the order of the terminations.", "The slab is bare and stoichiometric. A learned potential (PET-OMat) chose its cut and starting positions, from which r²SCAN relaxed it, with its middle held. A reconstruction may have been missed, and no other thickness was tried."], "values": {"mean_surface_energy_J_per_m2": 1.14, "work_function_eV": [2.8, 3.5], "mean_tensile_surface_stress_averaged_over_directions_N_per_m": 0.9, "outer_atoms_move_out_from_slab_middle_A": [{"Sr": -0.17}, {"In": -0.02}]}, "structure": {"cell": {"a": 4.601, "c": 9.477}, "sites": [["Sr", "1a", 0, 0, 0], ["Y", "1d", "1/3", "2/3", 0.5], ["Pd", "2g", 0, 0, 0.3442], ["Pd", "2h", "1/3", "2/3", 0.1986], ["In", "2i", "2/3", "1/3", 0.2643]], "relaxed_in": "r²SCAN", "starting_structure": "a calculated one from the Open Quantum Materials Database", "slab": {"atoms": 24, "thickness_A": 11.0, "surface_cell": {"a": 4.6, "b": 10.53, "gamma": 77.4}}}, "ground_state": {"method": "r²SCAN", "program": "dft", "energy_above_hull_meV_per_atom": 21, "magnetic_order": "none"}, "notes_on_the_results": {"notes": ["The cut breaks 10.6 Pd–In (2.73 to 2.76 Å), 8.5 Sr–In (3.65 Å), 6.3 Pd–Pd (2.99 Å), 6.3 Sr–Pd (3.26 Å), 6.3 Y–In (3.47 Å) and 6.3 Y–Pd (2.86 to 3.04 Å) bonds per nm², for the two new faces together.", "Another cut of this face gives 1.13 J/m², as the mean of its two sides."]}, "run_times": {"this_property": ["The learned potential PET-OMat, first guess at the structure, which DFT may not use (8 atoms): 7 s on 4 vCPUs (AMD EPYC).", "The learned potential PET-OMat, screening and relaxations of candidate slabs, 3 runs (at most 112 atoms): from 60 s (1 face) to 5.2 min (12 faces) on 16 vCPUs, summing to 7.2 min.", "r²SCAN relaxation in a fixed cell, 6 runs (cell with vacuum): from 9 s (16 atoms, 64 k-points, 4 steps) to 5.0 min (48 atoms, 16 k-points, 5 steps) on 16 vCPUs, summing to 11 min.", "r²SCAN single point, 8 runs: from 20 s (16 atoms, 144 k-points, cell with vacuum) to 2.9 min (48 atoms, 36 k-points, cell with vacuum) on 16 vCPUs, summing to 13 min.", "r²SCAN single point, 3 runs (8 atoms): from 39 s (1,008 k-points) to 5.2 min (1,296 k-points) on 4 vCPUs (Intel Xeon), summing to 9.0 min.", "Together these used 8.9 vCPU-hours.", "These runs were for 6 cuts of its faces together."]}}